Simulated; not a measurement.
{"film": "amorphous In–Ga–Zn oxide (In:Ga:Zn = 2:1:3)", "defect": "two H in an oxygen vacancy", "method": "Plane-wave PAW DFT in VASP 6.6.1, with the potentials In_d, Ga_d_GW, Zn, O and H, at 450 eV, in a periodic amorphous cell of about 72 metal atoms, made self-consistent at the one k-point (¼, ¼, ¼). Each run begins with a rough one in PBEsol, which in a charged cell gives a BRMIX warning, as it starts from neutral atoms. Every run is a single point at a structure that r²SCAN relaxed in our DFT code, in a cell that a learned potential had quenched. A defect's structure is a minimum from a search about one site. It needn't be the lowest there, nor its charge the stable one. The cell has one defect for about 100 O, and a uniform background cancels any charge. Its O are matched to the perfect film's by the least movement, which also names any vacant site, and a distance from the defect is from the nearest of that site and its H. r²SCAN and LAK are meta-GGAs, and HSE06 is a screened hybrid. A shift is a core electron's binding energy, as XPS sees it, less its element's mean in the perfect cell. An initial-state shift has no hole, and is that of the depth of r²SCAN's 1s level, for the metals too. A shift with the hole comes from the cost in total energy of taking an electron from one atom's O 1s, In 3d, Ga 2p or Zn 2p shell and out of the cell, while the valence electrons relax, without spin, and the atoms and the other core electrons are held. That cost less the 1s level's depth is set against its mean over eight O, or two atoms of that metal, drawn at random from the perfect cell, and the difference is added to the initial-state shift. A defect's cell is aligned with the perfect one on the levels of the half of the atoms that lie furthest from the defect. The atoms described are any hydroxyl's O, the nearest metal to any H on metal and, where electrons are trapped, the nearby metal or pair of metals whose spheres gain most s electrons in r²SCAN. Beside an H, those must also match the metals that hold the electrons in our DFT code. If that leaves no O or no metal, the most changed one is added, which is that within 4 Å whose 1s level the defect moves most, up or down. In, Ga and Zn count as bonded to O within 2.65, 2.35 and 2.5 Å, and to H within 2.45, 2.2 and 2.25, and H to O within 1.3. Sites with no such form, which can be most of them, give no value. Two sites that lead to one form count once, and a quantity is over those that have it in all its methods.", "film's_making": "The film is modelled by 7 cubic, periodic and stoichiometric cells of 162 atoms, with no surface and no hydrogen of their own. A learned potential cooled each from a melt, at 10 K/ps from 1,900 to 700 K, at no pressure. 3 more of this film's cells were dropped for beginning to crystallise. r²SCAN relaxed the cells to zero pressure, though a cube keeps a shear stress of about 1 GPa, and aged them: it put a vacancy (neutral, and +2) or a proton at each O, or a hydride beside each metal atom, relaxed, undid that and relaxed again, and kept any form that was over 0.04 eV lower with no O–O or metal–metal bond. A wider search can still find lower ones. A sputtered or ALD film isn't made so, and its structure may differ.", "known_errors": "An initial-state shift can have the wrong sign beside a defect: in our first 450 or so defects, r²SCAN's hole added 0.4 to 1.0 eV at a hydroxyl, and took 0.3 to 1.0 eV from a metal with trapped electrons, 0.2 ± 0.1 from a hydride's metal and 0.1 ± 0.2 from an O beside a vacancy. Beside a charged defect that was alone, with no free carriers, the shifts would be roughly 0.2 eV higher for each positive charge and lower for each negative one, which can be 100% of them, and that isn't added. The few drawn atoms leave the zero of the shifts with a hole unsure by about 0.04 eV, or 8% of a shift of 0.5 eV. In five defects' cells, a cutoff of 600 eV or four k-points moved r²SCAN's shifts by at most 0.01 eV, or 2% of their mean size. Between gases, such shifts were within about 5% of those of PySCF with all electrons, though each metal had only two or three gases. No larger cell was tried, and no second code has repeated a film.", "lab_check": "Against hydroxyls' measured O 1s shifts in eight crystalline hydroxides and oxyhydroxides, r²SCAN's were 14% (0.16 eV) off on average, mostly too small, which passes our bar of 25%. LAK's and HSE06's were 12% off. In amorphous InGaZnO₄, ZnGa₂O₄ and ZnAl₂O₄, seven separations of O 1s from a metal's line, less the same in that metal's own oxide, were 92% (0.23 eV) off in r²SCAN, which misses that bar, though the sources themselves scatter by 0.1 to 0.3 eV. The shifts of metal–metal bonds in GaSe and InSe had the right sign and were 33% too small, but are too few for a test. No shift at a vacancy or a hydride was checked.", "summary_of": "XPS shifts", "density_g/cm³": 6.06, "cells": 7, "the In 3d shift of the nearest metal to an H on metal at charge +2, with the hole, in eV": {"values": 4, "how_many_of_those_are_of_a_form_that": {"leaves a lasting rearrangement of the film": 1}, "mean": {"r²SCAN": 0.25, "LAK": 0.26, "HSE06": 0.27}, "standard_deviation": {"r²SCAN": 0.14, "LAK": 0.14, "HSE06": 0.14}, "least": {"r²SCAN": 0.13, "LAK": 0.13, "HSE06": 0.14}, "most": {"r²SCAN": 0.4, "LAK": 0.41, "HSE06": 0.39}}, "the In 3d shift of the nearest metal to an H on metal at charge 0, with the hole, in eV": {"values": 7, "mean": {"r²SCAN": 0.0, "LAK": 0.0, "HSE06": 0.0}, "standard_deviation": {"r²SCAN": 0.19, "LAK": 0.2, "HSE06": 0.19}, "least": {"r²SCAN": -0.34, "LAK": -0.36, "HSE06": -0.34}, "most": {"r²SCAN": 0.28, "LAK": 0.3, "HSE06": 0.27}, "mean_by_the_atom's_neighbours,_or_for_a_hydroxyl's_H_by_its_O's": {"4 O and 1 H (3 values)": {"r²SCAN": 0.09, "LAK": 0.1, "HSE06": 0.08}, "5 O and 1 H (4 values)": {"r²SCAN": -0.07, "LAK": -0.07, "HSE06": -0.07}}}, "the O 1s shift of a hydroxyl's O at charge +2, with the hole, in eV": {"values": 7, "how_many_of_those_are_of_a_form_that": {"leaves a lasting rearrangement of the film": 1}, "mean": {"r²SCAN": 1.53, "LAK": 1.67, "HSE06": 1.55}, "standard_deviation": {"r²SCAN": 0.38, "LAK": 0.39, "HSE06": 0.4}, "least": {"r²SCAN": 1.1, "LAK": 1.21, "HSE06": 1.11}, "most": {"r²SCAN": 1.99, "LAK": 2.11, "HSE06": 2.03}}, "the O 1s shift of the most changed O within 4 Å at charge 0, with the hole, in eV": {"values": 7, "mean": {"r²SCAN": -0.02, "LAK": -0.03, "HSE06": -0.02}, "standard_deviation": {"r²SCAN": 0.34, "LAK": 0.36, "HSE06": 0.36}, "least": {"r²SCAN": -0.42, "LAK": -0.44, "HSE06": -0.43}, "most": {"r²SCAN": 0.41, "LAK": 0.42, "HSE06": 0.43}}, "the Zn 2p shift of the nearest metal to an H on metal at charge 0, with the hole, in eV": {"values": 6, "mean": {"r²SCAN": 0.27, "LAK": 0.25, "HSE06": 0.26}, "standard_deviation": {"r²SCAN": 0.48, "LAK": 0.51, "HSE06": 0.5}, "least": {"r²SCAN": -0.16, "LAK": -0.2, "HSE06": -0.22}, "most": {"r²SCAN": 1.02, "LAK": 1.04, "HSE06": 1.04}}, "the change from the perfect film in the mean initial-state shift of the O other than a hydroxyl's within 4 Å of the defect at charge +2, in eV": {"values": 7, "how_many_of_those_are_of_a_form_that": {"leaves a lasting rearrangement of the film": 1}, "mean": {"r²SCAN": 0.2}, "standard_deviation": {"r²SCAN": 0.05}, "least": {"r²SCAN": 0.12}, "most": {"r²SCAN": 0.29}}, "the change from the perfect film in the mean initial-state shift of the O within 4 Å of the defect at charge 0, in eV": {"values": 7, "mean": {"r²SCAN": 0.02}, "standard_deviation": {"r²SCAN": 0.08}, "least": {"r²SCAN": -0.1}, "most": {"r²SCAN": 0.14}}, "the change from the perfect film in the number of the cell's O other than a hydroxyl's with an initial-state shift of over +0.8 eV at charge +2": {"values": 7, "how_many_of_those_are_of_a_form_that": {"leaves a lasting rearrangement of the film": 1}, "mean": {"r²SCAN": 1.29}, "standard_deviation": {"r²SCAN": 1.11}, "least": {"r²SCAN": 0.0}, "most": {"r²SCAN": 3.0}}, "the change from the perfect film in the number of the cell's O with an initial-state shift of over +0.8 eV at charge 0": {"values": 7, "mean": {"r²SCAN": 0.43}, "standard_deviation": {"r²SCAN": 0.79}, "least": {"r²SCAN": 0.0}, "most": {"r²SCAN": 2.0}}}